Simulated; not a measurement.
{"formula": "LiBaYS3", "space_group": "Cmcm", "property": "band gap under pressure", "method": {"name": "r²SCAN, from cells of slightly less and more volume with the shape and atoms relaxed, at 0 K", "program": "dft", "known_error": "In our tests of r²SCAN on nine mostly stiff crystals without moments, the gap's dE/d ln V was on average 1.0 eV from the measured one and its dE/dP 7 meV per GPa, though a soft crystal's error per GPa can be many times that."}, "notes": ["The remaining notes are on the crystal's structure and ground state.", "The gap in r²SCAN is typically 20 to 30% too narrow, by our tests."], "caution": "Some of these results are doubtful; see the notes after them.", "structure": {"cell": {"a": 4.094, "b": 13.51, "c": 10.293}, "sites": [["Li", "4c", 0, 0.4708, 0.25], ["Ba", "4c", 0, 0.7448, 0.25], ["Y", "4a", 0, 0, 0], ["S", "4c", 0, 0.066, 0.25], ["S", "8f", 0, 0.3699, 0.0611]], "relaxed_in": "r²SCAN", "starting_structure": "a calculated one, made by putting other elements into a structure from the Materials Project or the Crystallography Open Database and relaxing it with the learned potential PET-OMat"}, "values": {"gap_slope_with_pressure_meV_per_GPa": -29.0, "gap_slope_with_log_volume_eV": 1.5, "least_direct_gap_slope_with_log_volume_eV": 0.83, "hydrostatic_bulk_modulus_GPa": 51.8}, "ground_state": {"method": "r²SCAN", "program": "dft", "energy_above_hull_meV_per_atom": 0, "band_gap_eV": 2.25, "magnetic_order": "none"}, "notes_on_the_results": {"notes": ["With 2% less and more volume (steps of 0.02 in ln V), and the shape and atoms relaxed, the pressure changes by +1.08 and −0.99 GPa, which is a bulk modulus of 51.8 GPa. Each 1% of volume changes a by 0.27%, b by 0.44% and c by 0.29%.", "The r²SCAN gap changes by −32 meV when squeezed and by +28 meV when stretched, so dE/d ln V is 1.50 eV and dE/dP is −29.0 meV per GPa.", "The least direct gap changes by −18 meV when squeezed and by +15 meV when stretched, so its dE/d ln V is 0.83 eV and its dE/dP is −16.1 meV per GPa.", "A slope of under 1 eV in the volume is within the method's error, so even its sign is unsure."]}, "run_times": {"this_property": ["r²SCAN relaxation in a fixed cell, 6 runs (12 atoms, 144 k-points): from 6 s (1 step) to 18 s (3 steps) on 16 vCPUs, summing to 61 s.", "r²SCAN single point with band energies, 3 runs (12 atoms, 48 k-points, bands at 31 k-points): 6 to 13 s each on 4 vCPUs, summing to 26 s.", "Together these used 18 vCPU-minutes."]}}